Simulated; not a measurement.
{"formula": "Ba2LaNbO6", "space_group": "C2/m", "property": "point defect", "of": {"defect": "F on O's site", "site": ["O", "4i", 0.2738, 0, 0.2012]}, "method": {"name": "r²SCAN supercell at one k-point, searched from several starting structures in PBEsol, relaxed in VASP, given its energies by single points in our DFT code, corrected for its size, and set against HSE06's band edges", "program": "VASP 6.6.1 for the supercells' structures, with our DFT code for their energies, our DFT code for the band edges and the permittivity, and pydefect 0.10.1 for the correction", "known_error": "Twenty donors' levels were 0.15 eV from measured ones on average, but the seven deeper than 0.1 eV were 0.4 off and the worst 1.4; formation energies were 0.5 eV off for Schottky and Frenkel pairs, nearly all in halides, and a like calculation of neutral oxygen vacancies was 0.8 eV off. All those tests but the oxygen vacancies' had VASP's energies for the supercells, and not our DFT code's. The cells weren't relaxed again in our DFT code, which would usually change the energies only slightly. A capture's relaxation and emission peak are more sensitive to that."}, "notes": ["Charges from +1 to −1 were calculated, in a supercell of 60 atoms whose images lie 10.5 Å apart. There, at one mean-value k-point, away from Γ, VASP relaxed eleven defect structures with PBEsol, and then, with r²SCAN, the best at each charge that the defect held. A relaxation stops, often at its first step in the second functional, once it is predicted to gain under 4 meV more in the first or 8 meV in the second, and that gain is counted. One that runs out of steps may have up to 50 meV left. The size correction (after Kumagai and Oba) uses a static permittivity of 35 to 61 by axis. Of two sites it is on the one that is lowest at a charge of +1, by 0.05 eV in PBEsol. Its other charges were started only there, and on another site its levels may differ.", "Only the nearest neighbours are listed, so longer bonds may be left out. In such a compound of Nb, HSE06's gap may be too wide as well as too narrow, and the levels' depths err with it. The edges' error also passes into the formation energies of charged states, and of those with a shallow or localised carrier.", "The remaining notes are on the crystal's structure and ground state.", "In a wide-gap oxide of Ti, V, Nb, Ta, Mo or W, the gap in r²SCAN is typically 0 to 15% below the measured edge of absorption, by our tests."], "caution": "Some of these results are doubtful; see the notes after them.", "values": {"host_band_gap_eV": 4.58, "stable_charges": [1, 0], "further_charges_may_be_stable": true, "transition_levels": [{"charges": "+1/0", "above_valence_band_eV": 4.35, "below_conduction_band_eV": 0.24, "kind": "electron localised at the defect"}], "formation_energy_with_fermi_level_at_valence_band_top_eV": {"+1": -3.33, "0": 1.02}, "formation_energy_with_fermi_level_in_mid_gap_eV": -1.03, "growth_for_these_energies": {"favours_the_defect": "most", "chemical_potentials_from_elements_at_0_K_eV": {"F": -5.89, "O": -4.94}, "in_equilibrium_with": ["elemental Nb", "solid La₂O₃ from the Materials Project", "solid BaF₂ from the Materials Project", "solid BaNbO₃ from the Materials Project"]}, "unpaired_electrons": {"+1": 0, "0": 1}, "capture_of_a_carrier": {"charge_before": 0, "captures": "hole", "zero_phonon_line_eV": 4.35, "relaxation_energy_eV": 0.88, "mean_phonon_energy_meV": 81, "huang_rhys_factor": 11.0, "classical_barrier_to_nonradiative_capture_eV": 3.39, "emission_peak_if_radiative_eV": 3.46, "emission_width_at_300_K_eV": 0.66}}, "structure": {"cell": {"a": 10.529, "b": 6.092, "c": 6.171, "beta": 125.13}, "sites": [["Ba", "4i", 0.2478, 0, 0.7407], ["La", "2a", 0, 0, 0], ["Nb", "2d", 0, 0.5, 0.5], ["O", "4i", 0.2738, 0, 0.2012], ["O", "8j", 0.0402, 0.2687, 0.3152]], "relaxed_in": "r²SCAN", "starting_structure": "a measured one from the Crystallography Open Database"}, "ground_state": {"method": "r²SCAN", "program": "our DFT code", "energy_above_hull_meV_per_atom": 0, "magnetic_order": "none"}, "notes_on_the_results": {"notes": ["Aligned by the mean electrostatic potential, HSE06's valence-band top lies 0.72 eV below r²SCAN's, and its conduction-band bottom 0.29 eV above r²SCAN's, whose gap is 3.58 eV with the supercell's settings. Unless it is said below, a deep level stays put while those edges move, so its depth changes by that edge's shift.", "The formation energies and levels are from single points in our DFT code with r²SCAN, at the same k-point, on the structures that VASP relaxed: the perfect cell's and the defect's at a charge of +1, and also as the trapped electron distorts it. The elements' energies are our DFT code's too, as the chemical potentials are. The structures, the spins, the orbitals that decide which states count and the relaxation that follows a capture are VASP's. So are r²SCAN's own gap and band edges above, and the energy by which the perfect crystal traps a carrier, which therefore compares only roughly with the energies here.", "At the level (+1/0) the electron is localised on a single Nb (one with 1 F and 5 O neighbours). Its energy is taken from the orbital that it fills, in the distorted cell with that orbital empty, since r²SCAN would spread it out, and moves with the conduction-band bottom from r²SCAN to HSE06. It isn't known whether the defect can turn negative, since no starting structure put a second electron into the first one's distortion.", "At a charge of +1, it has 1 Nb at 2.29 Å, 1 La at 2.42 Å and 3 Ba at 2.67 to 3.16 Å, where O had 1 Nb at 2.00 Å, 1 La at 2.39 Å and 3 Ba at 2.69 to 3.09 Å. At a charge of 0 the defect has the localised electron. 76% of its orbital is on one Nb. The Nb's 5 bonds to O, of 1.88 to 2.00 Å, lengthen by between 0.01 and 0.08 Å, and its bond to F, of 2.29 Å, hardly changes.", "At a charge of 0 the defect can capture a hole from the valence-band top, which frees 4.35 eV. The atoms then move, by 2.0 amu^½ Å in mass-weighted distance, and give 0.88 eV to phonons, so the emission peaks at 3.46 eV. Of that relaxation, 0.35 eV is the correction for the cell's size, mostly for the ions' polarisation beyond it. The motion and its forces are only those within the cell. By the forces that set off that motion, the phonons' mean energy is 81 meV, and so the Huang–Rhys factor is 11. That makes the band 0.63 eV wide at half its height in the cold, and 0.66 eV at 300 K. The two states' parabolas cross 3.4 eV up, which is the classical barrier to capture without light. Any error in HSE06's gap passes into these energies. Stiff modes rule the phonons' mean energy, so the Huang–Rhys factor is a lower bound. The hole is taken from its band's edge, though by this method it first traps itself in this crystal, by 0.68 eV, which would lower the zero-phonon line by as much. In our tests in GaN, this method's emission peaks were 0.15 to 0.9 eV too low.", "At a charge of −1 the extra electrons spread widely from each of the search's usual starting structures that settled in PBEsol, whose conduction band lies too low. A DX centre isn't ruled out.", "By this method an electron also traps itself in the perfect crystal, by 0.20 eV, so no more than the rest of its depth binds it to the defect.", "F₂ and O₂ are taken as no richer than at 1000 K and 1 bar, and all else is at 0 K. With the Fermi level less than 3.33 eV above the valence-band top its energy is below zero, so it would form until it had pushed the Fermi level back. The supercell's shape and volume were held, and the strain around this F reaches its images, so the formation energies may be too high or too low."]}, "run_times": {"this_property": ["Our DFT code, r²SCAN single point (10 atoms, 60 k-points): 10 s on 4 vCPUs (Intel Xeon).", "Our DFT code, HSE06 single point with band energies (10 atoms, 3×3×3 k-mesh, bands at 6 k-points): 24 s on 16 vCPUs (AMD EPYC).", "Our DFT code, r²SCAN single point with band energies (10 atoms, 5×5×5 k-mesh, bands at 4 k-points): 19 s on 4 vCPUs (Intel Xeon).", "Our DFT code, r²SCAN DFPT Γ-point phonons, permittivity and Born charges with their ground state (10 atoms, 60 k-points, further k-points of its own for the field's response): 18 s on 16 vCPUs (AMD EPYC).", "pydefect, finite-size charge corrections, 14 runs: 2 to 4 s each on 4 vCPUs, summing to 34 s.", "Our DFT code, r²SCAN single point, 3 runs (60 atoms, 1 k-point): from 17 s to 19 s (both of those: charged cell) on 4 vCPUs (Intel Xeon), summing to 55 s.", "Our DFT code, r²SCAN single point with band energies (10 atoms, 5×5×5 k-mesh, bands at 16 k-points): 14 s on 4 vCPUs (Intel Xeon).", "Its runs, timed or not, include those on the perfect crystal, and any on an element, but not those behind its hull of competing phases."]}}